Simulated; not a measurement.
{"formula": "Ni6AlSi", "space_group": "P4/mmm", "property": "optical response and colour of a metal", "method": {"name": "r²SCAN", "program": "dft", "known_error": "In our tests on 21 metals, its reflectance near 633 nm missed the measured one by 4 percentage points in the median, but by 19 to 28 in copper, TiN and AuAl₂, and in an earlier test by 38 in VN."}, "notes": ["The spectrum is that of independent particles, without local fields or spin–orbit coupling. The free electrons' damping isn't calculated, but taken as 0.1 eV. The transitions between bands are smeared by 0.1 eV, and their lifetimes, which would smooth peaks and dips, are left out.", "A reflectance is a flat surface's at normal incidence, and the colour is that of its mirror reflection in daylight. They and ε are means over polarisations. The film is free-standing and has that mean ε, and the sunlight is AM1.5G. The sphere is far smaller than the wavelength, and a value for a range is a mean over photon energy.", "These are the figures of the magnetic order that is given, and can change much with that order. The plasma energy and colour can be far off if the moments are false.", "The lowest plasmon is taken as the first energy at which ε₁ rises through zero with an ε₂ under 2, or under 5 if that zero is sharp. The strongest peak of energy loss can lie far higher. Over 8 eV ε₁ often grazes zero, so the plasmon can be many eV wide, and another zero could have counted. Its energy hasn't been tested against measurement."], "caution": "The crystal's structure or ground state is in some doubt; see the notes after the results.", "values": {"unscreened_plasma_energy_of_free_electrons_eV": 2.91, "least_unscreened_plasma_energy_over_polarisations_eV": 2.83, "polarisation_of_plasmon_and_onset": "none, as they are those of the mean ε", "lowest_plasmon_eV": 20.01, "interband_onset_eV": null, "reflectance_percent": {"450 nm": 64, "550 nm": 67, "633 nm": 68, "650 nm": 69}, "permittivity_at_633_nm": {"ε1": -13, "ε2": 28}, "interband_ε2": {"0.5 eV": 33, "0.75 eV": 61, "1 eV": 71, "1.25 eV": 62, "1.5 eV": 49, "2 eV": 26, "3 eV": 8.6, "5 eV": 8.2}, "plasmonic_quality_−ε1/ε2_at_633_nm": 0.46, "colour_CIELAB": {"L*": 86, "a*": -1, "b*": 2, "C*": 3}, "sunlight_absorbed_by_an_opaque_piece_percent": 33, "daylight_through_a_10_nm_film_percent": 18, "width_of_hyperbolic_range_eV": 0.0, "absorption_of_a_small_sphere_in_water_um2_per_um3": {"400 to 700 nm": 16, "700 to 1350 nm": 2.7}, "mean_interband_ε2_from_800_to_2500_nm": 58}, "structure": {"cell": {"a": 3.497, "c": 6.985}, "sites": [["Ni", "1a", 0, 0, 0], ["Ni", "1b", 0, 0, 0.5], ["Ni", "4i", 0, 0.5, 0.2569], ["Al", "1c", 0.5, 0.5, 0], ["Si", "1d", 0.5, 0.5, 0.5]], "relaxed_in": "r²SCAN", "starting_structure": "a calculated one from the Materials Project"}, "ground_state": {"method": "r²SCAN", "program": "dft", "energy_above_hull_meV_per_atom": 0, "magnetic_order": "ferromagnetic"}, "notes_on_the_results": {"notes": ["The free electrons' plasma energy is 2.91 eV (2.9 across c and 2.8 along c). The mean ε₁ first rises through zero at 0.33 eV, but with an ε₂ of 41 that is too damped to count as a plasmon. The lowest zero that is sharp, or has little loss, is the plasmon at 20.01 eV.", "Up to 8 eV, the mean ε₂ of the transitions between bands has local peaks of 71 at 1.0 eV and 8.8 at 4.8 eV. It is already over 1 at 0.3 eV, the lowest energy that is looked at, so no onset is given. A clear window, in which it stays under 1 just above the plasmon, is looked for only where the plasmon lies under 5 eV.", "Between 0.5 and 5 eV, a small sphere of it in water absorbs with its most prominent peak at 3.55 eV, where its cross-section for each volume is 55 μm² per μm³ and ε is −2.0 + 6.5i. The sphere's plasmon needs ε₁ near −3.5 and a small ε₂.", "From 5.43 eV to 5.99 eV, ε₁ is negative for one polarisation and positive for another. But to count as hyperbolic it has to be larger in size than ε₂ in both, and no such range is 0.05 eV wide. Within that stretch it comes nearest at 5.87 eV, where ε is 0.40 + 7.7i across c and −0.39 + 7.8i along c.", "The remaining notes are on the crystal's structure and ground state.", "DFT often gives a metal weak moments that the real one lacks, so this one's may not be real."]}, "run_times": {"this_property": ["r²SCAN single point with independent-particle optics (8 atoms, 980 k-points, 59 empty bands, k·p interpolation between the k-points, spin-polarised): 47 min on 4 vCPUs (AMD EPYC)."]}}